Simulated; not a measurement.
{"formula": "NiS", "space_group": "R3m", "property": "relaxed structure and ground state", "method": {"name": "r²SCAN-L", "program": "VASP 6.6.1", "in_general": "The crystal is relaxed with density functional theory in VASP, a plane-wave PAW code, using r²SCAN-L, a meta-GGA functional that takes the density's Laplacian in place of the orbitals' kinetic energy, with spin. DFT starts from a learned potential's guess (PET-MAD or PET-OMat) where that lies near the starting structure, and from the starting structure too where the guess goes far. A few collinear magnetic orders are tried wherever a moment survives, and the relaxation keeps the starting symmetry unless such an order lowers it. All this is at 0 K, for perfectly ordered crystals, without zero-point energy, spin–orbit coupling, a Hubbard U or long-range dispersion forces. VASP gives the energies, forces and stresses, and our own optimiser moves the atoms and the cell, with the stress corrected for the finite cutoff. With moments it converges badly in VASP at these settings. In our tests on 16 small magnets a tenth of its runs failed, and only four crystals had a result after four or more hours on 16 CPUs. Four elements that it doesn't take here converged in it to energies that seem too low by over 0.1 eV per atom, and a compound could do the same.", "caveats": ["In our tests this functional took one or more elements, which it isn't run on, to energies that seem too low by over 0.1 eV per atom. A compound could do the same."]}, "structure": {"cell": {"a": 9.571, "c": 3.147}, "sites": [["Ni", "9b", 0.0875, 0.9125, 0], ["S", "9b", 0.2212, 0.7788, 0.1439]], "relaxed_in": "r²SCAN-L", "starting_structure": "a measured one from the Crystallography Open Database", "before_relaxation": {"space_group": "R3m", "cell": {"a": 9.607, "c": 3.143}, "sites": [["Ni", "9b", 0.0877, 0.9123, 0], ["S", "9b", 0.2211, 0.7789, 0.1421]]}}, "values": {"volume_Å3_per_atom": 13.87, "density_g_per_cm3": 5.43, "formation_energy_eV_per_atom": -0.425, "band_gap_eV": 0.0, "magnetic_order": "none"}, "measured": ["Measured at an unlisted temperature: a = 9.607 Å and c = 3.143 Å (Grice and Ferguson, The Canadian Mineralogist 12, 248, 1974; COD 9004078). The relaxed volume is 0.6% smaller. In the measured cell, the relaxed fractional coordinates put every atom within 0.01 Å of its measured place."], "notes_on_the_results": {"notes": ["Relaxed NiS: space group R3m, 6 atoms in the primitive cell, 13.87 Å³ per atom, 5.43 g/cm³", "Neighbours: Ni has 5 S (3 at 2.26 and 2 at 2.36 Å) and 2 Ni at 2.51 Å. S has 5 Ni (3 at 2.26 and 2 at 2.36 Å).", "Formation energy: −0.425 eV per atom, from ferromagnetic fcc Ni (space group Fm-3m) and orthorhombic S₈ (space group Fddd).", "Magnetism: no moments. No lower state came from starting with parallel or opposed spins.", "Band gap (r²SCAN-L): none, so it is a metal. The density of states at the Fermi level, averaged over about 0.1 eV, is 0.51 per eV per atom."]}, "run_times": {"this_calculation": ["VASP, r²SCAN-L single point, 7 runs (6 atoms): from 62 s (350 k-points, light settings) to 4.9 min (686 k-points) on 4 vCPUs, summing to 19 min.", "VASP, r²SCAN-L single point, 5 runs (spin-polarised, light settings): from 2.1 min (6 atoms, 350 k-points) to 6.7 min (12 atoms, 180 k-points) on 16 vCPUs, summing to 21 min.", "The learned potential PET-OMat, finite-difference Hessian to precondition DFT's relaxation (6 atoms): 10 s on 4 vCPUs (AMD EPYC).", "VASP, r²SCAN-L relaxation (6 atoms, 250 k-points, 4 steps): 2.4 min on 16 vCPUs (Intel Xeon).", "VASP, r²SCAN-L single point with band energies (6 atoms, 512 k-points, bands at 184 k-points): 2.8 min on 16 vCPUs (AMD EPYC).", "Together these used 8.2 vCPU-hours."]}}